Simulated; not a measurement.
{"formula": "Mg24Zr5", "space_group": "I-43m", "property": "relaxed structure and formation energy", "method": {"name": "r²SCAN", "program": "dft", "known_error": "On alloys and other crystals with few anions or none in our tests, it missed measured formation enthalpies by 0.05 eV per atom and volumes by 1.5% on average. Its competing phases and elements may have used any of our builds. Put on one zero, their energies agreed within 0.13 meV per atom in nine of ten, but about one magnetic run in fifty ended in another state."}, "notes": ["A learned potential took the relaxation's first steps, and DFT finished it. No distortion of lower symmetry was looked for, except any that an order of spins or orbitals brings, so the crystal may be unstable against one.", "The hull is built from a list of measured and predicted phases of these elements, in the same method. Most of those were relaxed by a learned potential and then loosely by DFT, which in a few left the potential's cell as it was.", "In our tests the cohesive energies of 22 transition metals missed by 0.4 eV per atom on average, and a compound carries its elements' errors in proportion.", "The states at the Fermi level are averaged over about 0.1 eV.", "A label such as Mg1 counts that element's sites, in the structure's order.", "The formation energy is relative to hcp Mg and ω-Zr (lower in r²SCAN than its usual form).", "Our list of phases has no other structure of this formula, so none was compared.", "r²SCAN can give a metal moments that are too large, or that the real one lacks, and can choose the wrong order."], "structure": {"cell": {"a": 10.895}, "sites": [["Mg", "24g", 0.0904, 0.0904, 0.2799], ["Mg", "24g", 0.1463, 0.1463, 0.5387], ["Zr", "2a", 0, 0, 0], ["Zr", "8c", 0.3195, 0.3195, 0.3195]], "relaxed_in": "r²SCAN", "before_relaxation": {"source": "a calculated one from the Alexandria database", "space_group": "I-43m", "cell": {"a": 10.918}, "sites": [["Mg", "24g", 0.0901, 0.0901, 0.279], ["Mg", "24g", 0.1462, 0.1462, 0.5389], ["Zr", "2a", 0, 0, 0], ["Zr", "8c", 0.3193, 0.3193, 0.3193]]}}, "values": {"formation_energy_eV_per_atom": 0.044, "energy_above_hull_meV_per_atom": 52, "cohesive_energy_eV_per_atom": 2.35, "band_gap_eV": 0.0, "states_at_fermi_level_per_eV_per_atom": 0.48, "unenhanced_sommerfeld_coefficient_mJ_per_K2_per_mol_of_atoms": 1.14, "density_g_per_cm3": 2.67, "volume_Å3_per_atom": 22.3, "magnetic_order": "ferromagnetic", "kind_of_order_is_decided_in_this_method": true, "net_moment_μB_per_formula_unit": 4.97, "dimensions_of_bonding": 3, "is_polar": false, "nearest_neighbours_Å": {"Mg–Mg": 2.79, "Mg–Zr": 3.1}, "neighbours": {"Mg1": "8 Mg at 2.79 to 3.31 Å and 4 Zr (2 at 3.29, 1 at 3.35 and 1 at 3.56 Å) [distorted icosahedron]", "Mg2": "11 Mg at 2.95 to 3.31 Å and 2 Zr at 3.10 and 3.58 Å", "Zr1": "12 Mg at 3.35 Å and 4 Zr at 3.41 Å", "Zr2": "15 Mg at 3.10 to 3.58 Å and 1 Zr at 3.41 Å"}, "lowest_mixture_of_other_formulas": [{"formula": "Mg", "share_of_atoms": 0.655}, {"formula": "MgZr", "space_group": "P4/nmm", "share_of_atoms": 0.345, "formation_energy_eV_per_atom": -0.023, "structure_is_from": "OQMD"}], "energy_above_that_mixture_meV_per_atom": 52}, "run_times": {"relaxation_and_ground_state": ["The learned potential PET-MAD, first guess at the structure, which DFT may not use (29 atoms): 11 s on 4 vCPUs (Intel Xeon).", "r²SCAN single point, 2 runs (29 atoms): 26 s (4×4×4 k-mesh, light settings) and 47 s (3×3×3 k-mesh, spin-polarised) on 4 vCPUs (Intel Xeon).", "r²SCAN single point, 12 runs (spin-polarised): from 9 s (29 atoms, 4×4×4 k-mesh, light settings) to 9.1 min (116 atoms, 64 k-points) on 16 vCPUs, summing to 23 min.", "r²SCAN relaxation (29 atoms, 4×4×4 k-mesh, spin-polarised, 4 steps): 54 s on 16 vCPUs (Intel Xeon).", "r²SCAN single point with band energies (29 atoms, 256 k-points, bands at 32 k-points, spin-polarised): 87 s on 16 vCPUs (Intel Xeon).", "Together these used 6.9 vCPU-hours."]}}